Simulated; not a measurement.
{"formula": "Bi(HSeO3)(SeO3)", "space_group": "Cmc2_1", "property": "Seebeck coefficient against doping and temperature", "of": {"carriers": "holes"}, "method": {"name": "Boltzmann equation at a constant relaxation time, on r²SCAN's bands with spin–orbit coupling and without rVV10", "program": "The DFT code and BoltzTraP2 26.3.1", "known_error": "In our only tests with gaps over 1 eV in r²SCAN, on three oxides and TiCoSb, whose gaps reach 2.2 eV, it fell short of all 14 measured coefficients, typically by a third. Our checks add no k-points between the lines that a note describes, so a value can occasionally be off by several times what they show, above all where many bands cross near an edge, as in a supercell."}, "notes": ["Each mass is that of one parabolic band with as many holes and the same conductivity or Seebeck coefficient.", "The values without an axis are for grains of all orientations side by side.", "While one sign of carrier conducts, the coefficient depends on how the relaxation time changes with energy, and not on its length. The second set of values has scattering in proportion to the density of states, which in doped crystals missed measurements by more, nearly always falling short, and sometimes had the wrong sign.", "Doping only moves the Fermi level in the static crystal's bands, which is crude at 10²¹ per cm³. Phonon drag and polarons are left out, and whether the crystal can be so doped or so heated isn't calculated.", "The remaining notes are on the crystal's structure and ground state.", "Without spin–orbit coupling, a wide gap in r²SCAN+rVV10 of an oxide of Bi is typically within about 10% of the measured edge of absorption.", "With spin–orbit coupling a gap in r²SCAN+rVV10 is usually too narrow, so it needn't be nearer the real one than the gap without."], "caution": "Some of these results are doubtful; see the notes after them.", "values": {"net_doping_per_cm3": [1e+18, 1e+19, 1e+20, 1e+21], "seebeck_coefficient_microvolt_per_K": {"300 K": [646, 449, 256, 93], "600 K": [735, 537, 340, 152], "900 K": [784, 586, 388, 195]}, "seebeck_coefficient_with_scattering_by_density_of_states_microvolt_per_K": {"300 K": [583, 386, 194, 39], "600 K": [674, 476, 280, 94], "900 K": [732, 534, 337, 147]}, "seebeck_coefficient_by_axis_microvolt_per_K": {"a": {"300 K": [639, 441, 247, 78], "600 K": [721, 523, 326, 137], "900 K": [783, 585, 387, 199]}, "b": {"300 K": [660, 462, 269, 105], "600 K": [746, 547, 350, 159], "900 K": [783, 584, 386, 189]}, "c": {"300 K": [629, null, null, null], "600 K": [null, null, null, null], "900 K": [null, null, null, null]}}, "conductivity_over_relaxation_time_1e18_per_ohm_m_s": {"300 K": [0.011, 0.11, 1.1, 8.7], "600 K": [0.0076, 0.075, 0.74, 6.2], "900 K": [0.0052, 0.052, 0.51, 4.5]}, "conductivity_over_relaxation_time_by_axis_1e18_per_ohm_m_s": {"a": {"300 K": [0.014, 0.14, 1.4, 10], "600 K": [0.0088, 0.088, 0.86, 6.7], "900 K": [0.0058, 0.058, 0.57, 4.9]}, "b": {"300 K": [0.014, 0.14, 1.4, 12], "600 K": [0.011, 0.11, 1.0, 9.1], "900 K": [0.0075, 0.075, 0.74, 6.6]}, "c": {"300 K": [0.005, null, null, null], "600 K": [null, null, null, null], "900 K": [null, null, null, null]}}, "fermi_level_below_the_valence_band_top_eV": {"300 K": [-0.13, -0.07, -0.01, 0.09], "600 K": [-0.33, -0.21, -0.09, 0.05], "900 K": [-0.55, -0.38, -0.2, 0.0]}, "conductivity_mass_in_electron_masses": {"300 K": [2.5, 2.5, 2.6, 3.2], "600 K": [3.7, 3.7, 3.8, 4.6], "900 K": [5.4, 5.4, 5.5, 6.3]}, "seebeck_mass_in_electron_masses": {"300 K": [3.3, 3.3, 3.3, 3.3], "600 K": [3.3, 3.3, 3.2, 3.1], "900 K": [3.2, 3.2, 3.2, 3.1]}, "highest_power_factor_over_relaxation_time_1e10_W_per_m_K2_s": {"300 K": 9.2, "600 K": 15, "900 K": 17}, "doping_at_that_power_factor_per_cm3": {"300 K": 4e+20, "600 K": 7e+20, "900 K": 1e+21}, "seebeck_coefficient_at_that_power_factor_microvolt_per_K": {"300 K": 152, "600 K": 182, "900 K": 195}, "gap_of_these_bands_eV": 3.61}, "structure": {"cell": {"a": 5.704, "b": 6.706, "c": 17.17}, "sites": [["Bi", "4a", 0, -0.0634, 0], ["H", "4a", 0, 0.2844, 0.2859], ["Se", "4a", 0, 0.3576, 0.1072], ["Se", "4a", 0, 0.5528, 0.3684], ["O", "4a", 0, 0.2602, 0.0119], ["O", "4a", 0, 0.4268, 0.2756], ["O", "8b", 0.2289, 0.4317, 0.4084], ["O", "8b", 0.2296, 0.4848, 0.5952]], "relaxed_in": "r²SCAN+rVV10", "starting_structure": "a calculated one from the Materials Cloud three-dimensional crystals database, as copied in the data set Massive Atomic Diversity"}, "ground_state": {"method": "r²SCAN+rVV10", "program": "dft", "energy_above_hull_meV_per_atom": 49, "magnetic_order": "none"}, "notes_on_the_results": {"notes": ["The bands have a gap of 3.61 eV, against a gap of 4.14 eV without spin–orbit coupling.", "The sums count the calculated bands' states within 1.2 eV of the band edges, with BoltzTraP2's limit on the Fermi function's argument (fd._FD_XMAX) set to 60. For the second set, our script finds the mean squared velocity at each energy in bins of 0.005 meV, on up to eight randomly shifted k-meshes.", "BoltzTraP2 interpolated the bands from 459 k-points that symmetry leaves distinct, and misses further points near the edges by about 1 meV. The crystal's lattice planes lie up to 17.2 Å apart, so each k-point near a band edge was put on a line of 16 across the zone, at right angles to those planes. As a check, the sums were repeated with lines of half as many, and with a Fourier series that is smoother from one line to the next, each time with other random shifts. That changes the given tables of Seebeck coefficients and conductivities by 5% or less, with a coefficient's size taken as at least 86 μV/K and at most 500. Any that it changes by over 5%, or doesn't give, is null, as is an axis's coefficient wherever its conductivity is. So is any mass or power factor that rests on one, or itself changes by over 10%, or whose best doping isn't settled.", "The highest power factor is sought among the dopings of 10¹⁷ to 10²¹ per cm³ that give the coefficient the carriers' own sign, and leave the Fermi level within 0.5 eV of the gap. At 900 K it is still rising at one of those limits.", "The remaining notes are on the crystal's structure and ground state.", "The crystal's relaxation moved far from the starting structure.", "Another structure of this formula, in space group Cc, lies 22 meV per atom below the crystal."]}, "run_times": {"this_property": ["r²SCAN single point, 2 runs (20 atoms): 14 s (32 k-points) and 42 s (144 k-points) on 4 vCPUs (AMD EPYC).", "r²SCAN single point with band energies (20 atoms, 32 k-points, bands at 58 k-points): 14 s on 16 vCPUs (AMD EPYC).", "r²SCAN single point with band energies (20 atoms, 32 k-points, bands at 11 k-points): 19 s on 4 vCPUs (AMD EPYC).", "r²SCAN+SOC single point with band energies, 3 runs (20 atoms, 32 k-points): from 30 s (bands at 16 k-points) to 2.5 min (bands at 100 k-points) on 16 vCPUs (Intel Xeon), summing to 4.0 min.", "r²SCAN+SOC single point with band energies, 2 runs (20 atoms, 32 k-points, bands at 176 k-points): 4.8 min each on 16 vCPUs (Intel Xeon).", "BoltzTraP2, band interpolation and Boltzmann transport, 3 runs (20 atoms, 28 bands): from 31 s (252 irreducible k-points) to 69 s (459 irreducible k-points) on 4 vCPUs (AMD EPYC), summing to 2.6 min.", "Together these used 3.9 vCPU-hours."]}}